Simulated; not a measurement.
{"film": "amorphous In–Si oxide (In:Si = 5:1)", "defect": "an oxygen vacancy", "series": "Oxygen vacancies in amorphous In–Si oxide (In:Si = 5:1), from site to site", "method": "Plane-wave PAW DFT in our DFT code, at the one k-point (¼, ¼, ¼) and at the film's own fixed lattice. r²SCAN found the structures, with the middle of a smooth cutoff at 330 eV in the searches and then at 540 eV. HSE06, DD-PBE0 and HISS are single points at those structures, at 510 eV. DD-PBE0 has 1/ε∞ = 0.274 of exact exchange, by the film's calculated ε∞, and HISS is a double range-separated hybrid. An even number of electrons was relaxed without spin, and then tested for a lower magnetic state in r²SCAN, but in the hybrids only at saddles with a narrow gap. \"HSE06, relaxed\" is no single point, but has each structure converged again in HSE06. At each charge DFT relaxed starting structures about the site, and for a full shell that stayed there a learned potential proposed more. The lowest form at the site was taken, which needn't be the lowest in the cell. Where hops were searched, it then settled, step by step, into any lower minimum that it reaches with its electrons kept, either over less than 0.2 eV or, if that minimum is no hop away, by a way no higher than its lowest hop. Values are for the settled form unless they say otherwise. A vacancy lies at that O site of the perfect film which is left over when all O are matched to those by the least movement, so it can move while trapped electrons stay on some of the same metals. An ionised one often settles at another site, and its main level then includes that move. Annealing, which wasn't done, would let an ionised one find lower sites and the glass close up further about it, and so raise its levels. Where no other start held two electrons, some moved metals or an O by 1 to 3 Å to make room for them, and how fast such a form arises is unknown. A formation energy has the Fermi level at the conduction edge, counts O from ½O₂ and H from ½H₂ at rest, and has Kumagai and Oba's correction for a charge's images. A level (q/q′) is the Fermi level at which those charges tie. Levels are counted from the same method's conduction edge in the perfect cell, with its atoms at rest, so a negative one is in the gap and a positive one in the band. That edge is at Γ, from a 2×2×2 mesh. Electrons that spread over more than a quarter of the atoms are the band's, and give no value. Atoms' shares and charges, lengths and harmonic wavenumbers are r²SCAN's. A free energy adds the ideal gas and three modes for each atom that comes or goes, and no other change in the film's vibrations or edges. To see whether the glass itself had relaxed, each full shell's form was undone, with any missing O put back in the best of up to 25 holes. A form one hop away wasn't, and may include such a gain. It's the end of one of the lowest few hops, and others may end lower. A metal counts as bonded to O and to H within 2.65 and 2.45 Å for In and 2.15 and 1.95 Å for Si. A bond to O is broken or made if it passes that by 0.15 Å on both sides. Coordinates are in Å from the O, the vacant site, the H or the middle of two H.", "film's_making": "The film is modelled by 6 cubic and periodic cells of 155 atoms, with no surface and no hydrogen of their own. They're fully oxidised (In at +3, Si at +4), so no cation dopes them, and they have no carriers. A learned potential cooled each from a melt, at 30 K/ps from 1,900 to 700 K, at no pressure. Its cations began mixed at random, and cells so small can't show whether they would separate. r²SCAN relaxed the cells to zero pressure, though a cube keeps a shear stress, mostly of 1 to 2 GPa, and aged them: it put a vacancy (neutral, and +2) or a proton at each O, or a hydride beside each metal atom, relaxed, undid that and relaxed again, and kept forms that were over 0.04 eV lower with no O–O or metal–metal bond. A wider search can still find lower ones. A sputtered or ALD film isn't made so, and its structure may differ.", "known_errors": "A random sample of defects was repeated, across some tens of amorphous oxides of In or Sn with various other cations. At the same structures, 34 r²SCAN levels differed in VASP by 0.03 eV, and 70 formation energies by 0.05 (root mean squares; 2 and 4% of the gap). From each method's conduction edge, 136 levels lay on average 0.53 eV higher in r²SCAN than in the RPA with G₀W₀'s edge, and 0.38 higher in HSE06 (20 and 14% of G₀W₀'s gap). DD-PBE0's and HISS's differed from the RPA's by 2 and 4% of it (root mean squares), though their gaps are 19 and 23% wider. None of those was a one-electron level, or that of a hydroxyl's own search. The following tests are of the same methods in amorphous In–Ga–Zn oxides, and not in this film. At 34 sites r²SCAN's search was repeated with twice the effort and another seed. Of their 60 forms, 49 kept their energy within 0.05 eV. Seven came out lower, by up to 0.4 eV (about 30% of r²SCAN's gap), and four higher, by up to 0.75. Forms in five compositions were relaxed again in cells eight times as large, in r²SCAN at the lower cutoff and with no new search. Some bare vacancies then gave their electrons to the band, and fell by 0.4 to 1.5 eV (30% of r²SCAN's gap or more), so the small cell can hold forms that a film wouldn't. They were all three neutral ones whose filled level lay within 0.3 eV of the conduction edge, three of 13 from there to 0.7, and seven of nine at +1 within 0.6, but none of 13 deeper forms. With electrons kept at the defect, 39 levels moved by 0.05 eV (root mean square; 4% of that gap), and 81 formation energies by 0.06, but 20 others, in which more than five atoms move over 0.5 Å, by 0.18 (15%). Where the ionised vacancy barely stays at its site, how far it settles depends on the search. ", "lab_check": "Nothing that this method gives for defects in this film has been checked against measurements. Against six measured amorphous oxides with Sn or Mg, HSE06's gaps were on average 31% too narrow, and HISS's and DD-PBE0's 12 and 15% off (root mean squares). What follows is of the same method in oxides of In, Ga and Zn alone. We found no measured thermodynamic level or formation energy of this defect in an amorphous film, so those and their trends with composition are unchecked. In crystalline ZnO, each method makes the vacancy deep, with no stable +1 charge, as is observed. Its filled level's depth there was 32% (1.0 eV) less than its absorption peak's energy in HSE06, which misses our bar of 0.8 eV, and 9 to 11% less in DD-PBE0 and HISS. With no bar set, 53 neutral vacancies' filled levels in amorphous InGaZnO₄ were compared with the mean optical depths of states in two sorts of transistor, which were put down to vacancies only by comparison with DFT. On average HSE06's were 17 and 31% too shallow, DD-PBE0's 36 and 13% too deep, and HISS's within 15%. HSE06's gap of amorphous InGaZnO₄ is 21% under measured ones, and DD-PBE0's and HISS's are 8 to 9% over.", "cell": {"atoms": "In50 Si10 O95", "side_Å": 12.83, "film's_density_g/cm³": 6.14}, "site": "cell 3, site 143 (In4), an O that was chosen at random, apart from its cell's others", "that_O_in_the_perfect_film": {"its_metals_(and_how_many_O_each_has)": "In at 2.06 Å (5 O), In at 2.11 Å (5 O), In at 2.19 Å (6 O), In at 2.22 Å (5 O)", "Bader_charge_e": -1.27, "electron's_potential_energy_over_the_mean_at_O_eV": -0.5, "atoms_within_3.5_Å_xyz": "O 0.00 0.00 0.00; In 1.50 -0.09 -1.41; In -1.71 -0.68 -1.03; In 0.65 -1.17 1.74; In -0.65 1.91 0.92; O 0.73 0.88 2.42; O -2.44 1.28 -0.36; O -0.08 -1.22 -2.51; O 0.43 -2.83 0.36; O 2.87 1.26 -0.48; O -1.15 -1.08 2.77; O 0.74 3.16 0.08; O 1.06 1.56 -2.73; O -3.01 -1.41 0.46"}, "cell's_gap_eV": {"r²SCAN": 1.38, "HSE06": 2.37, "DD-PBE0": 3.3, "HISS": 3.31, "HSE06, relaxed": 2.46}, "calculated_static_permittivity_in_the_correction": 13.7, "charges": [{"charge": "+2", "starting_structures": "28, of which 6 went to another place or bonding", "film's_change": {"furthest_move": "O by 1.37 Å", "move_over_0.5_Å": "6 O and 2 In", "bonds_broken": "7 In–O", "bonds_made": "8 In–O"}, "atoms_within_3.5_Å_xyz": "In 0.54 -1.09 1.70; In -1.69 -0.83 -1.01; O -0.53 -2.07 0.16; In 1.68 -0.20 -1.41; O -2.11 1.17 -0.32; O 0.50 0.95 2.22; O 2.15 -1.38 0.25; O 0.02 -1.15 -2.47; In -0.92 2.43 0.99; O 2.80 1.40 -0.52; O 1.07 1.49 -2.65; O 0.66 3.31 0.08; O -1.20 -1.22 2.91", "formation_energy_eV": {"r²SCAN": 3.27, "HSE06": 3.4, "DD-PBE0": 4.23, "HISS": 4.39, "HSE06, relaxed": 3.42}, "of_which_the_images'_correction_in_r²SCAN_eV": 0.41, "a_lower_form_one_hop_away": {"hop": "the vacancy moves", "barrier_in_r²SCAN_eV": 0.31, "formation_energy_eV": {"r²SCAN": 2.28, "HSE06": 2.34, "DD-PBE0": 3.14, "HISS": 3.24, "HSE06, relaxed": 2.4}}}, {"charge": "+1", "starting_structures": "5, of which 2 gave electrons to the conduction band", "trapped_electrons": {"of_the_highest_filled_level": "In with 4 O has 26% (and gains 0.43 e), In with 4 O has 7% (and gains 0.15 e)", "closest_of_those_metals": "In–In at 3.19 Å, against 3.28 in the perfect film"}, "film's_change": {"furthest_move": "In by 0.70 Å", "move_over_0.5_Å": "1 In and 1 O", "bonds_broken": "2 In–O", "bonds_made": "2 In–O"}, "trapped_electrons'_Kohn–Sham_level_eV": {"r²SCAN": -0.91, "HSE06": -1.42, "DD-PBE0": -2.26, "HISS": -1.96, "HSE06, relaxed": -1.38}, "formation_energy_eV": {"r²SCAN": 3.94, "HSE06": 3.98, "DD-PBE0": 4.46, "HISS": 4.89, "HSE06, relaxed": 3.96}, "of_which_the_images'_correction_in_r²SCAN_eV": 0.14}, {"charge": "0", "starting_structures": "35", "trapped_electrons": {"of_the_highest_filled_level": "In with 4 O has 21% (and gains 0.66 e), In with 4 O has 10% (and gains 0.31 e)", "closest_of_those_metals": "In–In at 2.93 Å, against 3.28 in the perfect film"}, "film's_change": {"furthest_move": "In by 0.69 Å", "move_over_0.5_Å": "1 In and 1 O", "bonds_broken": "1 In–O", "bonds_made": "2 In–O"}, "atoms_within_3.5_Å_xyz": "In 1.33 -0.01 -1.22; In -1.55 -0.52 -1.03; In 0.66 -1.11 1.65; O 0.69 0.91 2.29; O -2.29 1.40 -0.34; O 0.43 -2.81 0.33; O -0.13 -1.24 -2.58; In -0.93 2.56 0.91; O -1.20 -1.03 2.65; O 2.86 1.34 -0.49; O -2.99 -1.31 0.25; O 1.02 1.57 -2.70; O 0.73 3.28 0.03", "trapped_electrons'_Kohn–Sham_level_eV": {"r²SCAN": -0.74, "HSE06": -1.26, "DD-PBE0": -2.08, "HISS": -1.72, "HSE06, relaxed": -1.34}, "formation_energy_eV": {"r²SCAN": 3.47, "HSE06": 3.27, "DD-PBE0": 3.36, "HISS": 3.83, "HSE06, relaxed": 3.22}}], "level_(+2/0)_from_the_conduction_edge_eV": {"r²SCAN": 0.1, "HSE06": -0.06, "DD-PBE0": -0.44, "HISS": -0.28, "HSE06, relaxed": -0.1}, "that_level_with_the_lower_forms_one_hop_away_eV": {"r²SCAN": 0.6, "HSE06": 0.47, "DD-PBE0": 0.11, "HISS": 0.3, "HSE06, relaxed": 0.41}, "stable_charge_at_the_conduction_edge,_before_any_hop": {"r²SCAN": "+2", "HSE06": "0", "DD-PBE0": "0", "HISS": "0", "HSE06, relaxed": "0"}, "those_methods_agree_on_it": false, "levels_with_every_charge_at_the_chosen_site_eV": {"(+2/+1)": {"r²SCAN": 0.67, "HSE06": 0.58, "DD-PBE0": 0.23, "HISS": 0.5, "HSE06, relaxed": 0.54}, "(+1/0)": {"r²SCAN": -0.47, "HSE06": -0.71, "DD-PBE0": -1.1, "HISS": -1.06, "HSE06, relaxed": -0.74}}, "correlation_energy_U_there,_the_second_electron's_level_less_the_first's_eV": {"r²SCAN": -1.14, "HSE06": -1.29, "DD-PBE0": -1.33, "HISS": -1.55, "HSE06, relaxed": -1.28}, "notes": ["At charge +2, the film doesn't go back once the defect is undone, but in r²SCAN stays 0.15 eV over where it began.", "In HSE06, DD-PBE0, HISS and relaxed HSE06, the other charge is the stable one after that hop."], "note_on_the_runs": "A run of rough relaxations has up to four, with the time of all and the steps of the longest.", "run_times": ["rough r²SCAN relaxations of a search, in our DFT code, 37 runs (154 to 155 atoms): 64 to 1,382 s each on 4 vCPUs (AMD EPYC, Intel Xeon).", "relaxations with a learned potential, and not DFT, 2 runs (154 atoms): 7 to 10 s each on one shared H100.", "r²SCAN relaxation and single point, in our DFT code, 6 runs (154 to 155 atoms): 191 to 297 s each on 8 vCPUs (AMD EPYC, Intel Xeon).", "single points in HSE06, DD-PBE0, HISS, with the search for lower states, in our DFT code, 3 runs (154 atoms): 904 to 3,251 s each on 16 vCPUs (AMD EPYC, Intel Xeon).", "HSE06 relaxation and single point, in our DFT code, 3 runs (154 atoms): 524 to 1,684 s each on 16 vCPUs (AMD EPYC).", "the molecule O₂ in each method, in our DFT code (2 atoms): 195 s on 8 vCPUs (AMD EPYC).", "r²SCAN force constants by finite differences, in our DFT code (155 atoms): 199 s on 8 vCPUs (AMD EPYC).", "single points in HSE06, DD-PBE0, HISS, with the search for lower states, in our DFT code (155 atoms): 51 s on one H100.", "HSE06 relaxation and single point, in our DFT code (155 atoms): 26 s on one H100.", "single points in r²SCAN, HSE06, DD-PBE0, HISS, with the search for lower states, in our DFT code (155 atoms): 2,257 s on 32 vCPUs (AMD EPYC).", "single points in HSE06, with the search for lower states, in our DFT code (155 atoms): 869 s on 32 vCPUs (AMD EPYC)."]}